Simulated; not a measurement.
{"formula": "AgBiS2", "space_group": "R-3m", "property": "point defect", "of": {"defect": "S vacancy"}, "method": {"name": "r²SCAN supercell at one k-point, searched from several starting structures in PBEsol, corrected for its size, and set against HSE06's band edges", "program": "VASP 6.6.1, with our DFT code for the band edges and the permittivity, and pydefect 0.10.1 for the correction", "known_error": "Seven anion vacancies' levels were 0.6 eV from measured ones on average; formation energies were 0.5 eV off for Schottky and Frenkel pairs, nearly all in halides, and a like calculation of neutral oxygen vacancies was 0.8 eV off."}, "notes": ["Charges from +2 to 0 were calculated, in a supercell of 48 atoms whose images lie 10.5 Å apart. There, at one mean-value k-point, away from Γ, VASP relaxed eight defect structures with PBEsol, and then, with r²SCAN, the best at each charge that the defect held. A relaxation stops, often at its first step in the second functional, once it is predicted to gain under 4 meV more in the first or 8 meV in the second, and that gain is counted. One that runs out of steps may have up to 50 meV left. The size correction (after Kumagai and Oba) uses a static permittivity of 34 to 116 by axis.", "Only the nearest neighbours are listed, so longer bonds may be left out.", "The remaining notes are on the crystal's structure and ground state.", "A measured crystal that otherwise matches it is reported with a distortion to a lower symmetry, which the calculated one lacks.", "r²SCAN puts Cu's and Ag's filled d levels too high, so such a compound's gap is typically 0.6 to 1.1 eV too narrow, and can close.", "With spin–orbit coupling a gap in r²SCAN is usually too narrow, so it needn't be nearer the real one than the gap without."], "caution": "Some of these results are doubtful; see the notes after them.", "structure": {"cell": {"a": 4.027, "c": 19.01}, "sites": [["Ag", "3a", 0, 0, 0], ["Bi", "3b", 0, 0, 0.5], ["S", "6c", 0, 0, 0.2525]], "relaxed_in": "r²SCAN", "starting_structure": "a calculated one from the Materials Project"}, "values": {"stable_charges": null, "transition_levels": null, "formation_energy_with_fermi_level_at_valence_band_top_eV": null, "formation_energy_with_fermi_level_in_mid_gap_eV": null}, "ground_state": {"method": "r²SCAN", "program": "our DFT code", "energy_above_hull_meV_per_atom": 10, "magnetic_order": "none"}, "notes_on_the_results": {"notes": ["The band edges are HSE06's, by our DFT code, 1.1 eV apart. Aligned by the mean electrostatic potential, HSE06's valence-band top lies 0.33 eV below r²SCAN's, and its conduction-band bottom level with r²SCAN's, whose gap is 0.77 eV with the supercell's settings. These values leave out spin–orbit coupling, which narrows the ground state's gap by 0.41 eV. Unless it is said below, a deep level stays put while those edges move, so its depth changes by that edge's shift.", "The defect's levels aren't settled, since the perfect crystal itself gains by the distortion that the defect sets off.", "What follows is what came out all the same, and none of it is settled. Started from the distortion around one of the defect's states, the perfect supercell falls by 0.12 eV in PBEsol, and each state's energy may hold a gain of that kind. As the Fermi level rises through the gap, the defect's charge goes from +2 to 0. (+2/0) lies 0.46 eV above the valence-band top and 0.65 eV below the conduction-band bottom. It takes more than one electron at once (negative U), and there the charge +1 lies 0.40 eV higher.", "At a charge of +2, its 3 nearest Ag (at first 2.79 Å away) move about 0.05 Å outwards, and its 3 nearest Bi (at first 2.84 Å away) move about 0.05 Å inwards. At a charge of 0, one Ag atom nearby moves 1.7 Å towards the site, and then has 2 S at 2.72 to 2.75 Å, 2 Bi at 2.89 to 3.06 Å and 2 Ag at 2.90 to 3.00 Å.", "Formation energy, not settled: 0.82 eV with the Fermi level in mid-gap (−0.10 eV at the valence-band top and 0.82 eV at the conduction-band bottom), under the conditions of growth that favour the defect most, with a chemical potential, counted from the element at 0 K, of −0.37 eV for S, in equilibrium with elemental Ag and solid Ag₂S from the Materials Project. Under the conditions that favour it least, it costs 0.34 eV more. Where the energy is below zero, the defect would form until it had moved the Fermi level. These energies put the crystal 8 meV per atom above its competing phases of other formulas, which is within the functional's error, so it is taken as level with them, which narrows the chemical potentials' range or fixes them.", "At a charge of +1 the defect can capture a hole from the valence-band top, which frees 0.86 eV. Its luminescence isn't settled, since its levels aren't, so these numbers are only for information. The atoms then move, by 8.3 amu^½ Å in mass-weighted distance, and give 0.36 eV to phonons, so the emission peaks at 0.50 eV. Of that relaxation, 0.07 eV is the correction for the cell's size, mostly for the ions' polarisation beyond it. The motion and its forces are only those within the cell. By the forces that set off that motion, the phonons' mean energy is 17 meV, and so the Huang–Rhys factor is 21. That makes the band 0.18 eV wide at half its height in the cold, and 0.32 eV at 300 K. The two states' parabolas cross 0.18 eV up, which is the classical barrier to capture without light. Any error in HSE06's gap passes into these energies. This capture is at the level (+2/+1), 0.86 eV above the valence-band top and 0.25 eV below the conduction-band bottom. That isn't among the levels above, since the state at a charge of +1 misses being stable by 0.40 eV where it comes nearest. In that state, with one unpaired electron, its 3 nearest Ag (at first 2.79 Å away) move by up to 0.1 Å outwards and 0.1 Å inwards, and its 3 nearest Bi (at first 2.84 Å away) move by 0.1 to 0.3 Å inwards.", "No run was made at a negative charge, since the search stops where PBEsol shows no level of the defect's own for more electrons, so such a state isn't ruled out. Not every starting structure settled in the search for a distortion that traps an electron at a charge of +2, so a lower state at a charge of +1 may have been missed.", "The remaining notes are on the crystal's structure and ground state.", "The crystal lies 10 meV per atom above another structure of this formula, one from our own calculations in space group P3_121."]}, "run_times": {"this_property": ["Our DFT code, r²SCAN single point (4 atoms, 108 k-points): 5 s on 4 vCPUs (AMD EPYC).", "Our DFT code, HSE06 single point with band energies (4 atoms, 196 k-points, bands at 6 k-points): 55 s on 16 vCPUs (AMD EPYC).", "Our DFT code, HSE06 single point (4 atoms, 196 k-points): 13 s on 16 vCPUs (AMD EPYC).", "Our DFT code, r²SCAN single point with band energies (4 atoms, 196 k-points, bands at 4 k-points): 5 s on 4 vCPUs (AMD EPYC).", "Our DFT code, r²SCAN DFPT Γ-point phonons, permittivity and Born charges with their ground state (4 atoms, 196 k-points, 12×12×12 k-mesh for the density and further k-points of its own for the field's response): 50 s on 4 vCPUs (AMD EPYC).", "Our DFT code, r²SCAN DFPT Γ-point phonons with their ground state (4 atoms, 864 k-points): 15 s on 16 vCPUs (AMD EPYC).", "pydefect, finite-size charge corrections, 9 runs: 2 to 3 s each on 4 vCPUs (AMD EPYC), summing to 20 s.", "Its runs, timed or not, include those on the perfect crystal, and any on an element, but not those behind its hull of competing phases."]}}